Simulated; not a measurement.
{"formula": "Ba2Pd4AgGe3", "space_group": "P-4m2", "property": "plasma frequency and Fermi velocity", "method": {"name": "r²SCAN", "program": "The DFT code and BoltzTraP2 26.3.1", "known_error": "In our tests on 28 metals, its plasma frequencies missed the measured ones by 13% in the median and were mostly too high, most of all in the magnets Fe and FeSn, at 1.7 and 2.6 times the measured."}, "notes": ["BoltzTraP2 interpolated the bands from 252 irreducible k-points. The sums over the Fermi surface are at 300 K, without spin–orbit coupling. The plasma frequency is Drude's, unscreened. All electrons are taken to have one mean free path λ, which isn't calculated. Correlations that make electrons heavier are left out."], "structure": {"cell": {"a": 4.533, "c": 10.41}, "sites": [["Ba", "2g", 0, 0.5, 0.2527], ["Pd", "1a", 0, 0, 0], ["Pd", "1b", 0.5, 0.5, 0], ["Pd", "2g", 0, 0.5, 0.6404], ["Ag", "1c", 0.5, 0.5, 0.5], ["Ge", "1d", 0, 0, 0.5], ["Ge", "2g", 0, 0.5, 0.8873]], "relaxed_in": "r²SCAN", "starting_structure": "a calculated one from the Alexandria database"}, "values": {"plasma_frequency_eV": 4.09, "rms_fermi_velocity_1e5_m_per_s": 5.21, "resistivity_times_mean_free_path_1e-16_ohm_m2": 15.8, "lowest_plasma_frequency_eV": 2.75, "highest_plasma_frequency_eV": 4.62, "resistivity_times_mean_free_path_along_best_axis_1e-16_ohm_m2": 12.4, "resistivity_times_mean_free_path_along_worst_axis_1e-16_ohm_m2": 35.1}, "ground_state": {"method": "r²SCAN", "program": "dft", "energy_above_hull_meV_per_atom": 63, "magnetic_order": "none"}, "notes_on_the_results": {"notes": ["The plasma frequency is 4.62 eV in the ab plane and 2.75 along c, with a root mean square of 4.09. On their own k-mesh, these sums have 0.50 states per eV and atom at the Fermi level.", "The resistivity times λ is 12.4 × 10⁻¹⁶ Ω m² in the ab plane and 35.1 along c, with a harmonic mean of 15.8."]}, "run_times": {"this_property": ["r²SCAN single point with band energies (10 atoms, 216 k-points, bands at 50 k-points): 46 s on 4 vCPUs (AMD EPYC).", "r²SCAN single point with band energies, 4 runs (10 atoms, 216 k-points): from 19 s (bands at 105 k-points) to 48 s (bands at 320 k-points) on 16 vCPUs (AMD EPYC), summing to 2.4 min.", "BoltzTraP2, band interpolation and Boltzmann transport, 3 runs (10 atoms, 7 bands): from 4 s (50 irreducible k-points) to 5 s (252 irreducible k-points) on 4 vCPUs (AMD EPYC), summing to 14 s.", "Together these used 42 vCPU-minutes."]}}